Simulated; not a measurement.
{"formula": "La6Pt2In", "space_group": "C2/m", "property": "relaxed structure and formation energy", "method": {"name": "r²SCAN", "program": "dft", "known_error": "On alloys and other crystals with few anions or none in our tests, it missed measured formation enthalpies by 0.05 eV per atom and volumes by 1.5% on average. Its competing phases and elements may have used any of our builds. Put on one zero, their energies agreed within 0.13 meV per atom in nine of ten, but about one magnetic run in fifty ended in another state."}, "notes": ["The values with spin–orbit coupling rest on a further run, with no atom moved. All the others leave it out.", "The hull is built from a list of measured and predicted phases of these elements, in the same method. Most of those were relaxed by a learned potential and then loosely by DFT, which in a few left the potential's cell as it was.", "In our tests the cohesive energies of 22 transition metals missed by 0.4 eV per atom on average, and a compound carries its elements' errors in proportion.", "The states at the Fermi level are averaged over about 0.1 eV.", "A label such as La1 counts that element's sites, in the structure's order.", "The formation energy is relative to double hcp La, fcc Pt and tetragonal In.", "Our list of phases has no other structure of this formula, so none was compared."], "structure": {"cell": {"a": 10.875, "b": 5.237, "c": 9.469, "beta": 94.59}, "sites": [["La", "4i", 0.069, 0, 0.3565], ["La", "4i", 0.3078, 0, 0.8984], ["La", "4i", 0.3894, 0, 0.3358], ["Pt", "4i", 0.2604, 0, 0.6101], ["In", "2a", 0, 0, 0]], "relaxed_in": "r²SCAN", "before_relaxation": {"source": "a calculated one from the Alexandria database", "space_group": "C2/m", "cell": {"a": 11.02, "b": 5.174, "c": 9.439, "beta": 94.04}, "sites": [["La", "4i", 0.075, 0, 0.3546], ["La", "4i", 0.3068, 0, 0.9012], ["La", "4i", 0.3919, 0, 0.3312], ["Pt", "4i", 0.258, 0, 0.6086], ["In", "2a", 0, 0, 0]]}}, "values": {"formation_energy_eV_per_atom": -0.698, "energy_above_hull_meV_per_atom": 82, "cohesive_energy_eV_per_atom": 4.85, "band_gap_eV": 0.0, "states_at_fermi_level_per_eV_per_atom": 0.84, "unenhanced_sommerfeld_coefficient_mJ_per_K2_per_mol_of_atoms": 1.99, "density_g_per_cm3": 8.27, "volume_Å3_per_atom": 29.86, "magnetic_order": "none", "formation_energy_with_spin_orbit_eV_per_atom": -0.688, "band_gap_with_spin_orbit_eV": 0.0, "states_at_fermi_level_with_spin_orbit_per_eV_per_atom": 0.85, "dimensions_of_bonding": 3, "is_polar": false, "nearest_neighbours_Å": {"La–Pt": 2.74, "La–In": 3.4}, "neighbours": {"La1": "4 Pt (1 at 3.05, 2 at 3.21 and 1 at 3.62 Å), 8 La at 3.21 to 3.92 Å and 1 In at 3.40 Å", "La2": "1 Pt at 2.74 Å, 3 In (2 at 3.44 and 1 at 3.56 Å) and 6 La (2 at 3.54, 2 at 3.87 and 2 at 3.95 Å)", "La3": "4 Pt (1 at 3.05, 2 at 3.15 and 1 at 3.80 Å) and 8 La at 3.26 to 3.95 Å", "Pt": "9 La (7 at 2.74 to 3.21 and 2 at 3.62 to 3.80 Å) and 2 Pt at 3.34 Å", "In": "8 La (2 at 3.40, 4 at 3.44 and 2 at 3.56 Å) [distorted cube]"}, "lowest_mixture_of_other_formulas": [{"formula": "La7Pt3", "space_group": "P6_3mc", "share_of_atoms": 0.556, "formation_energy_eV_per_atom": -0.844, "structure_is_from": "the Materials Project"}, {"formula": "La5In3", "space_group": "I4/mcm", "share_of_atoms": 0.222, "formation_energy_eV_per_atom": -0.547, "structure_is_by_analogy": true}, {"formula": "La5Pt2In", "space_group": "I4/mcm", "share_of_atoms": 0.222, "formation_energy_eV_per_atom": -0.852, "structure_is_from": "Alexandria"}], "energy_above_that_mixture_meV_per_atom": 82}, "notes_on_the_results": {"notes": ["DFT reaches this structure both by itself and after a learned potential has taken the relaxation's first steps. No distortion of lower symmetry was looked for, except any that an order of spins or orbitals brings, so the crystal may be unstable against one.", "No lower state came from starting with parallel or opposed spins."]}, "run_times": {"relaxation_and_ground_state": ["The learned potential PET-MAD, first guess at the structure, which DFT may not use (9 atoms): 17 s on 4 vCPUs (AMD EPYC).", "r²SCAN single point, 3 runs (9 atoms): from 20 s (120 k-points, light settings) to 73 s (50 k-points, spin-polarised) on 4 vCPUs, summing to 2.0 min.", "r²SCAN single point, 18 runs (9 atoms): from 7 s to 30 s (both of those: 120 k-points, spin-polarised, light settings) on 16 vCPUs, summing to 4.5 min.", "r²SCAN relaxation, 4 runs (9 atoms): from 8 s (72 k-points, 7 steps) to 49 s (160 k-points, spin-polarised, 10 steps) on 16 vCPUs, summing to 2.0 min.", "r²SCAN single point with band energies (9 atoms, 180 k-points, bands at 242 k-points): 12 s on 16 vCPUs (AMD EPYC).", "r²SCAN single point with density of states (9 atoms, 81 k-points, 648-point k-mesh for the density of states): 10 s on 16 vCPUs (AMD EPYC).", "r²SCAN+SOC single point with density of states (9 atoms, 81 k-points, 648-point k-mesh for the density of states): 63 s on 16 vCPUs (Intel Xeon).", "Together these used 2.3 vCPU-hours."]}}